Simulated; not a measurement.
{"formula": "ZrIrPdIn", "space_group": "F-43m", "property": "Mössbauer parameters", "of": {"nucleus": "193Ir"}, "method": {"name": "r²SCAN", "program": "dft", "known_error": "In our tests its isomer shifts missed 7 measured ones by 0.12 mm/s on average, of a range of 2.5, but none was in an alloy."}, "notes": ["The parameters are for atoms at rest. They are calculated with harder PAW data than usual. Velocities are for the γ ray of 73 keV.", "The isomer shift is against Ir metal, from the density at the nucleus by a straight line that is fitted to the measured shifts of 7 sites. So few sites make the known error itself unsure, and five of them are complex ions, which we calculated in salts of our own choice.", "The values leave out spin–orbit coupling."], "structure": {"cell": {"a": 6.545}, "sites": [["Zr", "4a", 0, 0, 0], ["Ir", "4c", 0.25, 0.25, 0.25], ["Pd", "4d", 0.75, 0.75, 0.75], ["In", "4b", 0.5, 0.5, 0.5]], "relaxed_in": "r²SCAN", "starting_structure": "a calculated one from the Alexandria database"}, "values": {"sites": {"Ir": {"isomer_shift_mm_per_s": 0.72, "quadrupole_splitting_mm_per_s": 0}}}, "ground_state": {"method": "r²SCAN", "program": "dft", "energy_above_hull_meV_per_atom": 51, "magnetic_order": "none"}, "notes_on_the_results": {"notes": ["By Löwdin's projections, Ir's d orbitals hold 8.12 electrons. These counts move charge from anions to cations, so they compare only between sites with like neighbours, and to about 0.03 electron."]}, "run_times": {"this_property": ["r²SCAN single point with electric field gradients, 2 runs (4 atoms, 800 eV cutoff): 43 s (18×18×18 k-mesh) and 78 s (24×24×24 k-mesh) on 4 vCPUs (AMD EPYC).", "r²SCAN single point (4 atoms, 14×14×14 k-mesh): 13 s on 4 vCPUs (AMD EPYC).", "Together these used 8.9 vCPU-minutes."]}}